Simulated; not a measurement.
{"formula": "K3Sn(HF2)F6", "space_group": "C2/c", "property": "relaxed structure and formation energy", "method": {"name": "r²SCAN", "program": "dft", "known_error": "On oxides and halides in our tests, it missed measured formation enthalpies by 0.07 eV per atom and volumes by 1% on average. Its competing phases and elements may have used one too. Put on one zero, their energies agreed within 0.13 meV per atom in nine of ten, but about one magnetic run in fifty ended in another state."}, "notes": ["The values with spin–orbit coupling rest on a further run, with no atom moved. All the others leave it out.", "The hull is built from a list of measured and predicted phases of these elements, in the same method. Most of those were relaxed by a learned potential and then loosely by DFT, which in a few left the potential's cell as it was.", "A label such as K1 counts that element's sites, in the structure's order.", "The formation energy is relative to bcc K, grey Sn, H₂ molecules and F₂ molecules.", "Our list of phases has no other structure of this formula, so none was compared.", "The gap of a halide in r²SCAN is typically 25 to 35% too narrow, by our tests."], "values": {"formation_energy_eV_per_atom": -2.823, "energy_above_hull_meV_per_atom": 0, "cohesive_energy_eV_per_atom": 3.99, "band_gap_eV": 6.34, "gap_is_direct": true, "least_direct_gap_eV": 6.34, "density_g_per_cm3": 3.09, "volume_Å3_per_atom": 16.09, "magnetic_order": "none", "formation_energy_with_spin_orbit_eV_per_atom": -2.821, "band_gap_with_spin_orbit_eV": 6.34, "least_direct_gap_with_spin_orbit_eV": 6.34, "dimensions_of_bonding": 3, "is_polar": false, "nearest_neighbours_Å": {"H–F": 1.13, "Sn–F": 1.97, "K–F": 2.6}, "neighbours": {"K1": "8 F (6 at 2.63 to 2.75 and 2 at 3.11 Å) [2 more F at 3.44 Å]", "K2": "8 F at 2.60 to 3.03 Å", "Sn": "6 F (4 at 1.97 and 2 at 1.98 Å) [SnF₆ octahedron]", "H": "2 F at 1.13 Å (180° apart)", "F1 and F2": "1 Sn at 1.97 Å and 2 K at 2.70 to 2.75 Å", "F3 and F5": "1 Sn at 1.97 to 1.98 Å and 3 K at 2.63 to 3.03 Å", "F4": "1 H at 1.13 Å and 4 K (3 at 2.60 to 2.70 and 1 at 3.11 Å)"}, "shortest_distances_of_other_pairs_Å": {"K–Sn": 3.78, "K–K": 3.96}, "lowest_mixture_of_other_formulas": [{"formula": "K2SnF6", "space_group": "P-3m1", "share_of_atoms": 0.692, "formation_energy_eV_per_atom": -2.989, "structure_is_from": "the Materials Project"}, {"formula": "KHF2", "space_group": "I4/mcm", "share_of_atoms": 0.308, "formation_energy_eV_per_atom": -2.428, "structure_is_from": "the Materials Project"}], "energy_above_that_mixture_meV_per_atom": -7}, "measured": ["Measured at an unlisted temperature: a = 8.763 Å, b = 14.070 Å, c = 6.828 Å and β = 93.08° (Comptes Rendus Hebdomadaires des Seances de l'Academie des Sciences 260, 3664, 1965; COD 1539933). The relaxed volume is 0.5% smaller. In the measured cell, the relaxed fractional coordinates put every atom within 0.14 Å of its measured place.", "Measured: volume 16.17 Å³/atom (diffraction)."], "structure": {"cell": {"a": 8.911, "b": 13.764, "c": 6.835, "beta": 86.55}, "sites": [["K", "4e", 0, 0.1502, 0.25], ["K", "8f", 0.2196, 0.3988, 0.2865], ["Sn", "4e", 0, 0.6798, 0.25], ["H", "4a", 0, 0, 0], ["F", "4e", 0, 0.5369, 0.25], ["F", "4e", 0, 0.8231, 0.25], ["F", "8f", 0.0365, 0.3179, 0.0335], ["F", "8f", 0.1249, 0.0149, 0.0046], ["F", "8f", 0.2181, 0.3168, 0.6794]], "relaxed_in": "r²SCAN", "before_relaxation": {"source": "a measured one from the Crystallography Open Database", "space_group": "C2/c", "cell": {"a": 8.763, "b": 14.07, "c": 6.828, "beta": 93.08}, "sites": [["K", "4e", 0, 0.156, 0.25], ["K", "8f", 0.221, 0.401, 0.28], ["Sn", "4e", 0, 0.676, 0.25], ["H", "4a", 0, 0, 0], ["F", "4e", 0, 0.536, 0.25], ["F", "4e", 0, 0.822, 0.25], ["F", "8f", 0.043, 0.323, 0.049], ["F", "8f", 0.122, 0.016, 0.022], ["F", "8f", 0.218, 0.32, 0.694]]}}, "notes_on_the_results": {"notes": ["DFT reaches this structure both by itself and after a learned potential has taken the relaxation's first steps. No distortion of lower symmetry was looked for, except any that an order of spins or orbitals brings, so the crystal may be unstable against one.", "No moments survive from a start with parallel spins.", "The band gap is direct, at Γ. The valence bands are as high at the zone-boundary point k = (0.5, 0.5, 0), to within 0.01 eV. Here k is in the reciprocal axes of the conventional cell."]}, "run_times": {"relaxation_and_ground_state": ["The learned potential PET-MAD, first guess at the structure, which DFT may not use (26 atoms): 20 s on 4 vCPUs (AMD EPYC).", "r²SCAN single point, 3 runs (26 atoms): from 9 s (24 k-points, spin-polarised) to 14 s (96 k-points) on 16 vCPUs (AMD EPYC), summing to 35 s.", "r²SCAN single point (26 atoms, 16 k-points): 10 s on 4 vCPUs (AMD EPYC).", "r²SCAN relaxation, 3 runs (26 atoms): from 7 s (16 k-points, 5 steps) to 11 s (24 k-points, 5 steps) on 16 vCPUs (AMD EPYC), summing to 25 s.", "r²SCAN single point with band energies, 2 runs (26 atoms, 24 k-points): 9 s (bands at 27 k-points) and 15 s (bands at 73 k-points) on 16 vCPUs (AMD EPYC).", "r²SCAN+SOC single point with band energies (26 atoms, 16 k-points, bands at 10 k-points): 23 s on 16 vCPUs (AMD EPYC).", "Together these used 31 vCPU-minutes."]}}